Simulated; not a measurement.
{"material": "amorphous Ti₀.₆Ga₀.₄O₁.₁N₀.₄₇ on GaN", "family": "amorphous insulators on GaN and silicon carbide", "design": {"channel": "GaN", "host": "Ti", "guest": "Ga", "share": 0.4, "nitrogen": 0.3}, "what": "one periodic stack of amorphous Ti₀.₆Ga₀.₄O₁.₁N₀.₄₇ and GaN(0001), with two interfaces", "formula": "Ga139Ti29H18N145O58", "method": "Quenched from the melt with the learned potential PET-MAD, and partly relaxed in r²SCAN with the channel's inner planes held. The barriers use this stack's line-up, HSE06 edges for the channel, and dielectric-dependent PBE0 edges for the vibrating glass. The channel is two mirrored halves, whose backs are capped with hydrogen and face each other across a gap.", "check_against_measurements": {"summary": "Barriers for holes were compared with 18 photoemission values from three groups, mostly of simple oxides on GaN. A change of insulator within one group's values was 0.63 eV off, against 1.03 eV for predicting no change, but among the metal oxides alone it was hardly better than predicting no change. Barriers for electrons failed the same check (1.6 eV off, no better than no change), and oxynitrides, the interface's own dipole and the other properties are unchecked.", "properties": {"barrier for holes": {"bar": "missed, with an error in a change of 0.63 eV, where 0.5 was allowed and predicting no change gives 1.03", "least_change_taken_as_resolved": "0.65 eV"}}, "failed": {"barrier for electrons": "an error in a change of 1.63 eV, against a bar of 0.50 and 1.60 for predicting no change"}}, "known_limit": "Against 12 measured cases on GaN and SiC, ten of this method's conduction edges were within about 0.8 eV, as often high as low. MgO's was about 3 eV too low, and that of an oxide of Al and Ti 1.5 eV too high. So a change in the barrier for electrons between insulators was no better than predicting none.", "caveats": ["By our own rule, a cell is partly crystallised if its cations' strongest Bragg peak is over half a perfect crystal's. Glassy ones have 0.15 to 0.4 of it, and some lie between.", "The hybrid's gaps of these glasses can miss those of real films by about 2 eV either way. Silica's is 9.9 eV against a measured 8.9 (Afanas'ev and Stesmans, 2000), and MgO's barriers on GaN are 2.3 eV for holes and 0.1 for electrons, against a measured 1.2 and 2.8 (Supardan and colleagues, 2019)."], "against_photoemission": "This very pair wasn't compared. In the check's TiO₂ on GaN, the insulator's conduction edge over the channel's valence edge is 0.53 eV above one group's measured value, and the barrier for holes is 0.34 eV above one group's measured value. Nitrogen moves the valence edge, and this design may miss by another amount.", "quench_ps": 13.8, "partly_crystallised": false, "strongest_bragg_peak_of_the_cations": 0.284, "barriers_ev": {"electrons": 0.427, "holes": 0.06}, "r2scan_gap_at_one_k_point_ev": 0.019, "largest_force_left_ev_angstrom": 0.103, "structure_from_learned_potential": {"lattice_angstrom": [[9.567, 5.524, 0.0], [-9.567, 5.524, 0.0], [0.0, 0.0, 46.034]], "sites_fractional": [["Ga", 0.9986, 0.4975, 0.6108], ["Ga", 0.1626, 0.8326, 0.6062], ["Ga", 0.9963, 0.0022, 0.6068], ["Ga", 0.1667, 0.3344, 0.6078], ["Ga", 0.3282, 0.6661, 0.6077], ["Ga", 0.3298, 0.1658, 0.6073], ["Ga", 0.4967, 0.5014, 0.6095], ["Ga", 0.6661, 0.8348, 0.6083], ["Ga", 0.4978, 0.003, 0.6091], ["Ga", 0.6608, 0.3338, 0.614], ["Ga", 0.8273, 0.6647, 0.6096], ["Ga", 0.8324, 0.1702, 0.6099], ["N", 0.1615, 0.6646, 0.5947], ["N", 0.3309, 0.9992, 0.5946], ["N", 0.1657, 0.1681, 0.5938], ["N", 0.3322, 0.502, 0.5947], ["N", 0.497, 0.835, 0.5965], ["N", 0.4989, 0.3344, 0.5965], ["N", 0.6636, 0.6663, 0.5948], ["N", 0.8292, 0.0033, 0.5951], ["N", 0.6643, 0.1706, 0.5968], ["N", 0.8295, 0.4971, 0.5973], ["N", 0.9941, 0.8319, 0.5957], ["N", 0.9994, 0.3336, 0.5955], ["Ga", 0.1655, 0.6653, 0.5525], ["Ga", 0.3336, 0.0002, 0.5523], ["Ga", 0.167, 0.1673, 0.5521], ["Ga", 0.3336, 0.5, 0.5526], ["Ga", 0.4998, 0.8338, 0.5531], ["Ga", 0.5013, 0.3341, 0.5536], ["Ga", 0.6664, 0.6663, 0.5528], ["Ga", 0.8325, 0.001, 0.5527], ["Ga", 0.6668, 0.1683, 0.5538], ["Ga", 0.8324, 0.4988, 0.5541], ["Ga", 0.9984, 0.8326, 0.5527], ["Ga", 0.9998, 0.3335, 0.5531], ["N", 0.0, 0.5, 0.5392], ["N", 0.1667, 0.8333, 0.5392], ["N", 0.0, 0.0, 0.5392], ["N", 0.1667, 0.3333, 0.5392], ["N", 0.3333, 0.6667, 0.5392], ["N", 0.3333, 0.1667, 0.5392], ["N", 0.5, 0.5, 0.5392], ["N", 0.6667, 0.8333, 0.5392], ["N", 0.5, 0.0, 0.5392], ["N", 0.6667, 0.3333, 0.5392], ["N", 0.8333, 0.6667, 0.5392], ["N", 0.8333, 0.1667, 0.5392], ["Ga", 0.0, 0.5, 0.4967], ["Ga", 0.1667, 0.8333, 0.4967], ["Ga", 0.0, 0.0, 0.4967], ["Ga", 0.1667, 0.3333, 0.4967], ["Ga", 0.3333, 0.6667, 0.4967], ["Ga", 0.3333, 0.1667, 0.4967], ["Ga", 0.5, 0.5, 0.4967], ["Ga", 0.6667, 0.8333, 0.4967], ["Ga", 0.5, 0.0, 0.4967], ["Ga", 0.6667, 0.3333, 0.4967], ["Ga", 0.8333, 0.6667, 0.4967], ["Ga", 0.8333, 0.1667, 0.4967], ["N", 0.1667, 0.6667, 0.4827], ["N", 0.3333, 1.0, 0.4827], ["N", 0.1667, 0.1667, 0.4827], ["N", 0.3333, 0.5, 0.4827], ["N", 0.5, 0.8333, 0.4827], ["N", 0.5, 0.3333, 0.4827], ["N", 0.6667, 0.6667, 0.4827], ["N", 0.8333, 1.0, 0.4827], ["N", 0.6667, 0.1667, 0.4827], ["N", 0.8333, 0.5, 0.4827], ["N", 0.0, 0.8333, 0.4827], ["N", 1.0, 0.3333, 0.4827], ["Ga", 0.1667, 0.6667, 0.4402], ["Ga", 0.3333, 1.0, 0.4402], ["Ga", 0.1667, 0.1667, 0.4402], ["Ga", 0.3333, 0.5, 0.4402], ["Ga", 0.5, 0.8333, 0.4402], ["Ga", 0.5, 0.3333, 0.4402], ["Ga", 0.6667, 0.6667, 0.4402], ["Ga", 0.8333, 1.0, 0.4402], ["Ga", 0.6667, 0.1667, 0.4402], ["Ga", 0.8333, 0.5, 0.4402], ["Ga", 0.0, 0.8333, 0.4402], ["Ga", 1.0, 0.3333, 0.4402], ["N", 0.0, 0.5, 0.4263], ["N", 0.1667, 0.8333, 0.4263], ["N", 0.0, 0.0, 0.4263], ["N", 0.1667, 0.3333, 0.4263], ["N", 0.3333, 0.6667, 0.4263], ["N", 0.3333, 0.1667, 0.4263], ["N", 0.5, 0.5, 0.4263], ["N", 0.6667, 0.8333, 0.4263], ["N", 0.5, 0.0, 0.4263], ["N", 0.6667, 0.3333, 0.4263], ["N", 0.8333, 0.6667, 0.4263], ["N", 0.8333, 0.1667, 0.4263], ["Ga", 0.0, 0.5, 0.3838], ["Ga", 0.1667, 0.8333, 0.3838], ["Ga", 0.0, 0.0, 0.3838], ["Ga", 0.1667, 0.3333, 0.3838], ["Ga", 0.3333, 0.6667, 0.3838], ["Ga", 0.3333, 0.1667, 0.3838], ["Ga", 0.5, 0.5, 0.3838], ["Ga", 0.6667, 0.8333, 0.3838], ["Ga", 0.5, 0.0, 0.3838], ["Ga", 0.6667, 0.3333, 0.3838], ["Ga", 0.8333, 0.6667, 0.3838], ["Ga", 0.8333, 0.1667, 0.3838], ["N", 0.1667, 0.6667, 0.3699], ["N", 0.3333, 1.0, 0.3699], ["N", 0.1667, 0.1667, 0.3699], ["N", 0.3333, 0.5, 0.3699], ["N", 0.5, 0.8333, 0.3699], ["N", 0.5, 0.3333, 0.3699], ["N", 0.6667, 0.6667, 0.3699], ["N", 0.8333, 1.0, 0.3699], ["N", 0.6667, 0.1667, 0.3699], ["N", 0.8333, 0.5, 0.3699], ["N", 0.0, 0.8333, 0.3699], ["N", 1.0, 0.3333, 0.3699], ["H", 0.3333, 1.0, 0.3478], ["H", 0.1667, 0.1667, 0.3478], ["H", 0.3333, 0.5, 0.3478], ["H", 0.5, 0.8333, 0.3478], ["H", 0.6667, 0.6667, 0.3478], ["H", 0.6667, 0.1667, 0.3478], ["H", 0.8333, 0.5, 0.3478], ["H", 0.0, 0.8333, 0.3478], ["H", 1.0, 0.3333, 0.3478], ["Ga", 0.0056, 0.5042, 0.9986], ["Ga", 0.1677, 0.8328, 0.9999], ["Ga", 0.0094, 0.0026, 0.9991], ["Ga", 0.1689, 0.3341, 0.0025], ["Ga", 0.3426, 0.6704, 0.9998], ["Ga", 0.3406, 0.1703, 0.0007], ["Ga", 0.5006, 0.5021, 0.004], ["Ga", 0.6734, 0.8395, 0.0015], ["Ga", 0.5053, 0.0064, 0.9982], ["Ga", 0.673, 0.3397, 0.9998], ["Ga", 0.8343, 0.6686, 0.0029], ["Ga", 0.8391, 0.1742, 0.9982], ["N", 0.1731, 0.6679, 0.0127], ["N", 0.337, 0.0005, 0.0131], ["N", 0.1717, 0.1674, 0.0143], ["N", 0.3342, 0.5032, 0.015], ["N", 0.5049, 0.8398, 0.0132], ["N", 0.5054, 0.3366, 0.0149], ["N", 0.6663, 0.6709, 0.0154], ["N", 0.8426, 0.0074, 0.012], ["N", 0.6718, 0.1715, 0.0132], ["N", 0.8401, 0.5025, 0.014], ["N", 0.0038, 0.8358, 0.0148], ["N", 0.0026, 0.3371, 0.0131], ["Ga", 0.1672, 0.6666, 0.056], ["Ga", 0.3341, 0.9998, 0.0561], ["Ga", 0.1672, 0.1659, 0.0568], ["Ga", 0.3332, 0.5009, 0.0574], ["Ga", 0.5003, 0.8345, 0.0563], ["Ga", 0.5008, 0.333, 0.0572], ["Ga", 0.6668, 0.6676, 0.0576], ["Ga", 0.8354, 0.0018, 0.0559], ["Ga", 0.6673, 0.1671, 0.056], ["Ga", 0.8343, 0.4997, 0.0566], ["Ga", 0.0011, 0.8343, 0.0569], ["Ga", 0.9995, 0.3338, 0.0563], ["N", 0.0, 0.5, 0.0703], ["N", 0.1667, 0.8333, 0.0703], ["N", 0.0, 0.0, 0.0703], ["N", 0.1667, 0.3333, 0.0703], ["N", 0.3333, 0.6667, 0.0703], ["N", 0.3333, 0.1667, 0.0703], ["N", 0.5, 0.5, 0.0703], ["N", 0.6667, 0.8333, 0.0703], ["N", 0.5, 0.0, 0.0703], ["N", 0.6667, 0.3333, 0.0703], ["N", 0.8333, 0.6667, 0.0703], ["N", 0.8333, 0.1667, 0.0703], ["Ga", 0.0, 0.5, 0.1128], ["Ga", 0.1667, 0.8333, 0.1128], ["Ga", 0.0, 0.0, 0.1128], ["Ga", 0.1667, 0.3333, 0.1128], ["Ga", 0.3333, 0.6667, 0.1128], ["Ga", 0.3333, 0.1667, 0.1128], ["Ga", 0.5, 0.5, 0.1128], ["Ga", 0.6667, 0.8333, 0.1128], ["Ga", 0.5, 0.0, 0.1128], ["Ga", 0.6667, 0.3333, 0.1128], ["Ga", 0.8333, 0.6667, 0.1128], ["Ga", 0.8333, 0.1667, 0.1128], ["N", 0.1667, 0.6667, 0.1267], ["N", 0.3333, 1.0, 0.1267], ["N", 0.1667, 0.1667, 0.1267], ["N", 0.3333, 0.5, 0.1267], ["N", 0.5, 0.8333, 0.1267], ["N", 0.5, 0.3333, 0.1267], ["N", 0.6667, 0.6667, 0.1267], ["N", 0.8333, 1.0, 0.1267], ["N", 0.6667, 0.1667, 0.1267], ["N", 0.8333, 0.5, 0.1267], ["N", 0.0, 0.8333, 0.1267], ["N", 1.0, 0.3333, 0.1267], ["Ga", 0.1667, 0.6667, 0.1693], ["Ga", 0.3333, 1.0, 0.1693], ["Ga", 0.1667, 0.1667, 0.1693], ["Ga", 0.3333, 0.5, 0.1693], ["Ga", 0.5, 0.8333, 0.1693], ["Ga", 0.5, 0.3333, 0.1693], ["Ga", 0.6667, 0.6667, 0.1693], ["Ga", 0.8333, 1.0, 0.1693], ["Ga", 0.6667, 0.1667, 0.1693], ["Ga", 0.8333, 0.5, 0.1693], ["Ga", 0.0, 0.8333, 0.1693], ["Ga", 1.0, 0.3333, 0.1693], ["N", 0.0, 0.5, 0.1832], ["N", 0.1667, 0.8333, 0.1832], ["N", 0.0, 0.0, 0.1832], ["N", 0.1667, 0.3333, 0.1832], ["N", 0.3333, 0.6667, 0.1832], ["N", 0.3333, 0.1667, 0.1832], ["N", 0.5, 0.5, 0.1832], ["N", 0.6667, 0.8333, 0.1832], ["N", 0.5, 0.0, 0.1832], ["N", 0.6667, 0.3333, 0.1832], ["N", 0.8333, 0.6667, 0.1832], ["N", 0.8333, 0.1667, 0.1832], ["Ga", 0.0, 0.5, 0.2257], ["Ga", 0.1667, 0.8333, 0.2257], ["Ga", 0.0, 0.0, 0.2257], ["Ga", 0.1667, 0.3333, 0.2257], ["Ga", 0.3333, 0.6667, 0.2257], ["Ga", 0.3333, 0.1667, 0.2257], ["Ga", 0.5, 0.5, 0.2257], ["Ga", 0.6667, 0.8333, 0.2257], ["Ga", 0.5, 0.0, 0.2257], ["Ga", 0.6667, 0.3333, 0.2257], ["Ga", 0.8333, 0.6667, 0.2257], ["Ga", 0.8333, 0.1667, 0.2257], ["N", 0.1667, 0.6667, 0.2396], ["N", 0.3333, 1.0, 0.2396], ["N", 0.1667, 0.1667, 0.2396], ["N", 0.3333, 0.5, 0.2396], ["N", 0.5, 0.8333, 0.2396], ["N", 0.5, 0.3333, 0.2396], ["N", 0.6667, 0.6667, 0.2396], ["N", 0.8333, 1.0, 0.2396], ["N", 0.6667, 0.1667, 0.2396], ["N", 0.8333, 0.5, 0.2396], ["N", 0.0, 0.8333, 0.2396], ["N", 1.0, 0.3333, 0.2396], ["H", 0.3333, 1.0, 0.2617], ["H", 0.1667, 0.1667, 0.2617], ["H", 0.3333, 0.5, 0.2617], ["H", 0.5, 0.8333, 0.2617], ["H", 0.6667, 0.6667, 0.2617], ["H", 0.6667, 0.1667, 0.2617], ["H", 0.8333, 0.5, 0.2617], ["H", 0.0, 0.8333, 0.2617], ["H", 1.0, 0.3333, 0.2617], ["O", 0.3044, 0.6475, 0.7933], ["Ga", 0.3722, 0.1271, 0.8818], ["Ti", 0.3317, 0.9982, 0.6709], ["O", 0.6594, 0.1892, 0.7665], ["O", 0.2911, 0.354, 0.9069], ["O", 0.1041, 0.2695, 0.8522], ["O", 0.1305, 0.1404, 0.7384], ["Ti", 0.9632, 0.8009, 0.944], ["O", 0.6291, 0.5361, 0.7007], ["N", 0.032, 0.9864, 0.855], ["O", 0.1793, 0.1723, 0.7966], ["O", 0.4957, 0.2851, 0.9058], ["O", 0.8833, 0.347, 0.8589], ["N", 0.6736, 0.0444, 0.702], ["N", 0.1364, 0.3454, 0.7645], ["N", 0.6371, 0.2242, 0.8288], ["Ti", 0.9107, 0.5351, 0.7349], ["Ti", 0.3269, 0.3365, 0.945], ["O", 0.2565, 0.7258, 0.9054], ["Ga", 0.7934, 0.2216, 0.7356], ["O", 0.8313, 0.1972, 0.65], ["Ga", 0.5405, 0.598, 0.7269], ["Ti", 0.3329, 0.3505, 0.7823], ["O", 0.1839, 0.9213, 0.7374], ["O", 0.0371, 0.9856, 0.9583], ["N", 0.8115, 0.6736, 0.9628], ["O", 0.4934, 0.0299, 0.6499], ["Ga", 0.8397, 0.5066, 0.6685], ["O", 0.8708, 0.1052, 0.7436], ["Ga", 0.6634, 0.5229, 0.9453], ["O", 0.0191, 0.1963, 0.6926], ["O", 0.7994, 0.6423, 0.6504], ["N", 0.3086, 0.8221, 0.6943], ["O", 0.4251, 0.1138, 0.7005], ["Ti", 0.4194, 0.8544, 0.8884], ["Ga", 0.5481, 0.331, 0.8322], ["O", 0.0124, 0.0373, 0.6458], ["O", 0.5365, 0.6955, 0.8139], ["Ti", 0.2066, 0.3355, 0.7221], ["O", 0.3816, 0.4565, 0.7458], ["O", 0.8615, 0.8718, 0.7019], ["N", 0.4955, 0.6837, 0.6947], ["Ti", 0.8034, 0.7586, 0.7706], ["N", 0.4526, 0.7903, 0.8539], ["O", 0.3837, 0.5177, 0.8663], ["N", 0.6027, 0.5866, 0.912], ["Ga", 0.683, 0.1768, 0.8674], ["N", 0.4926, 0.5141, 0.6512], ["N", 0.9153, 0.777, 0.9044], ["Ti", 0.1521, 0.6876, 0.671], ["O", 0.188, 0.4678, 0.6986], ["O", 0.0399, 0.3782, 0.9077], ["O", 0.4859, 0.4968, 0.9624], ["N", 0.5654, 0.8605, 0.9114], ["Ga", 0.6707, 0.1692, 0.6716], ["O", 0.3105, 0.1465, 0.6478], ["Ga", 0.2533, 0.7983, 0.7352], ["O", 0.8389, 0.1902, 0.9566], ["O", 0.523, 0.3787, 0.795], ["Ti", 0.3621, 0.6141, 0.8319], ["O", 0.8088, 0.6688, 0.8017], ["Ti", 0.5407, 0.2105, 0.9386], ["Ti", 0.8114, 0.6026, 0.8854], ["Ga", 0.5028, 0.8601, 0.7049], ["O", 0.7365, 0.064, 0.8462], ["O", 0.1123, 0.6383, 0.7512], ["O", 0.326, 0.4382, 0.8122], ["Ti", 0.0238, 0.1571, 0.7705], ["Ti", 0.9033, 0.3677, 0.9281], ["O", 0.3576, 0.6749, 0.9575], ["Ti", 0.9091, 0.8266, 0.8264], ["O", 0.6372, 0.4789, 0.8602], ["O", 0.1752, 0.5514, 0.8574], ["N", 0.6711, 0.3611, 0.9578], ["N", 0.3216, 0.2982, 0.6972], ["Ga", 0.9889, 0.3371, 0.6732], ["O", 0.431, 0.8293, 0.7457], ["Ga", 0.5892, 0.3142, 0.765], ["Ti", 0.6337, 0.8675, 0.8376], ["Ti", 0.0733, 0.8666, 0.8785], ["O", 0.1771, 0.8301, 0.6471], ["O", 0.1812, 0.3362, 0.6485], ["N", 0.9872, 0.6593, 0.6965], ["Ti", 0.1537, 0.1596, 0.6664], ["O", 0.8505, 0.3426, 0.7013], ["O", 0.9107, 0.9254, 0.7906], ["Ga", 0.1165, 0.5025, 0.7755], ["O", 0.8508, 0.4865, 0.907], ["Ga", 0.2233, 0.0051, 0.9427], ["O", 0.2979, 0.6441, 0.6487], ["O", 0.4044, 0.2164, 0.7532], ["Ga", 0.5076, 0.3718, 0.6769], ["N", 0.5345, 0.0418, 0.9559], ["O", 0.7272, 0.4545, 0.7442], ["O", 0.6663, 0.858, 0.9601], ["Ga", 0.1883, 0.4106, 0.8815], ["O", 0.0185, 0.4681, 0.8112], ["N", 0.1517, 0.8176, 0.9577], ["Ti", 0.4975, 0.7658, 0.7776], ["O", 0.7178, 0.1925, 0.9097], ["N", 0.6552, 0.3363, 0.6587], ["Ga", 0.8448, 0.0315, 0.7047], ["Ga", 0.198, 0.6837, 0.9432], ["O", 0.4875, 0.0469, 0.8788], ["O", 0.6788, 0.8233, 0.6479], ["Ti", 0.0056, 0.5304, 0.8474], ["Ti", 0.3432, 0.5362, 0.6712], ["O", 0.0287, 0.5117, 0.9564], ["Ti", 0.6748, 0.0341, 0.9378], ["O", 0.1839, 0.3241, 0.9625], ["N", 0.9542, 0.6723, 0.8556], ["N", 0.0031, 0.5006, 0.6526], ["Ti", 0.5395, 0.7209, 0.9357], ["O", 0.9268, 0.3975, 0.7539], ["O", 0.9139, 0.7267, 0.7445], ["N", 0.2244, 0.9875, 0.9024], ["O", 0.7582, 0.8133, 0.847], ["N", 0.357, 0.1809, 0.9579], ["Ti", 0.4874, 0.4495, 0.8851], ["Ti", 0.6561, 0.6784, 0.6689], ["Ti", 0.1851, 0.1531, 0.8369], ["Ti", 0.2836, 0.1141, 0.7251], ["N", 0.1177, 0.9463, 0.8363], ["O", 0.5986, 0.9364, 0.7987], ["O", 0.1536, 0.001, 0.6896], ["N", 0.6236, 0.7278, 0.7572], ["Ti", 0.0047, 0.8332, 0.7109], ["Ga", 0.965, 0.2785, 0.8328], ["O", 0.8903, 0.1828, 0.7993], ["Ti", 0.6946, 0.1327, 0.8035], ["N", 0.3685, 0.2376, 0.8514]]}, "structure_after_r2scan": {"lattice_angstrom": [[9.567, 5.524, 0.0], [-9.567, 5.524, 0.0], [0.0, 0.0, 46.034]], "sites_fractional": [["Ga", 0.9978, 0.4983, 0.6115], ["Ga", 0.1626, 0.8323, 0.6073], ["Ga", 0.996, 0.001, 0.6072], ["Ga", 0.1649, 0.3338, 0.608], ["Ga", 0.3274, 0.6652, 0.6087], ["Ga", 0.3297, 0.1662, 0.6079], ["Ga", 0.4957, 0.4997, 0.609], ["Ga", 0.6656, 0.833, 0.6088], ["Ga", 0.4973, 0.0024, 0.6092], ["Ga", 0.6611, 0.3322, 0.6142], ["Ga", 0.8265, 0.6629, 0.6102], ["Ga", 0.8319, 0.1691, 0.6093], ["N", 0.1618, 0.665, 0.5951], ["N", 0.3299, 0.9991, 0.5948], ["N", 0.1652, 0.1679, 0.5941], ["N", 0.3308, 0.5014, 0.5948], ["N", 0.4965, 0.8337, 0.5967], ["N", 0.4991, 0.3332, 0.5963], ["N", 0.6638, 0.6653, 0.5948], ["N", 0.8288, 0.0013, 0.5951], ["N", 0.6636, 0.1692, 0.5964], ["N", 0.8291, 0.4965, 0.5972], ["N", 0.9939, 0.8307, 0.596], ["N", 0.9989, 0.3347, 0.5953], ["Ga", 0.1655, 0.6654, 0.5529], ["Ga", 0.3333, 0.0001, 0.5526], ["Ga", 0.167, 0.1674, 0.5523], ["Ga", 0.3333, 0.5001, 0.5527], ["Ga", 0.4996, 0.8335, 0.5534], ["Ga", 0.5013, 0.3337, 0.5536], ["Ga", 0.6666, 0.6663, 0.5529], ["Ga", 0.8324, 0.0006, 0.5528], ["Ga", 0.6665, 0.1682, 0.5538], ["Ga", 0.8324, 0.4987, 0.5543], ["Ga", 0.9984, 0.8322, 0.5531], ["Ga", 0.9999, 0.334, 0.5532], ["N", 0.0, 0.5, 0.5392], ["N", 0.1667, 0.8333, 0.5392], ["N", 0.0, 0.0, 0.5392], ["N", 0.1667, 0.3333, 0.5392], ["N", 0.3333, 0.6667, 0.5392], ["N", 0.3333, 0.1667, 0.5392], ["N", 0.5, 0.5, 0.5392], ["N", 0.6667, 0.8333, 0.5392], ["N", 0.5, 0.0, 0.5392], ["N", 0.6667, 0.3333, 0.5392], ["N", 0.8333, 0.6667, 0.5392], ["N", 0.8333, 0.1667, 0.5392], ["Ga", 0.0, 0.5, 0.4967], ["Ga", 0.1667, 0.8333, 0.4967], ["Ga", 0.0, 0.0, 0.4967], ["Ga", 0.1667, 0.3333, 0.4967], ["Ga", 0.3333, 0.6667, 0.4967], ["Ga", 0.3333, 0.1667, 0.4967], ["Ga", 0.5, 0.5, 0.4967], ["Ga", 0.6667, 0.8333, 0.4967], ["Ga", 0.5, 0.0, 0.4967], ["Ga", 0.6667, 0.3333, 0.4967], ["Ga", 0.8333, 0.6667, 0.4967], ["Ga", 0.8333, 0.1667, 0.4967], ["N", 0.1667, 0.6667, 0.4827], ["N", 0.3333, 1.0, 0.4827], ["N", 0.1667, 0.1667, 0.4827], ["N", 0.3333, 0.5, 0.4827], ["N", 0.5, 0.8333, 0.4827], ["N", 0.5, 0.3333, 0.4827], ["N", 0.6667, 0.6667, 0.4827], ["N", 0.8333, 1.0, 0.4827], ["N", 0.6667, 0.1667, 0.4827], ["N", 0.8333, 0.5, 0.4827], ["N", 0.0, 0.8333, 0.4827], ["N", 1.0, 0.3333, 0.4827], ["Ga", 0.1667, 0.6667, 0.4402], ["Ga", 0.3333, 1.0, 0.4402], ["Ga", 0.1667, 0.1667, 0.4402], ["Ga", 0.3333, 0.5, 0.4402], ["Ga", 0.5, 0.8333, 0.4402], ["Ga", 0.5, 0.3333, 0.4402], ["Ga", 0.6667, 0.6667, 0.4402], ["Ga", 0.8333, 1.0, 0.4402], ["Ga", 0.6667, 0.1667, 0.4402], ["Ga", 0.8333, 0.5, 0.4402], ["Ga", 0.0, 0.8333, 0.4402], ["Ga", 1.0, 0.3333, 0.4402], ["N", 0.0, 0.5, 0.4263], ["N", 0.1667, 0.8333, 0.4263], ["N", 0.0, 0.0, 0.4263], ["N", 0.1667, 0.3333, 0.4263], ["N", 0.3333, 0.6667, 0.4263], ["N", 0.3333, 0.1667, 0.4263], ["N", 0.5, 0.5, 0.4263], ["N", 0.6667, 0.8333, 0.4263], ["N", 0.5, 0.0, 0.4263], ["N", 0.6667, 0.3333, 0.4263], ["N", 0.8333, 0.6667, 0.4263], ["N", 0.8333, 0.1667, 0.4263], ["Ga", 0.0, 0.5, 0.3838], ["Ga", 0.1667, 0.8333, 0.3838], ["Ga", 0.0, 0.0, 0.3838], ["Ga", 0.1667, 0.3333, 0.3838], ["Ga", 0.3333, 0.6667, 0.3838], ["Ga", 0.3333, 0.1667, 0.3838], ["Ga", 0.5, 0.5, 0.3838], ["Ga", 0.6667, 0.8333, 0.3838], ["Ga", 0.5, 0.0, 0.3838], ["Ga", 0.6667, 0.3333, 0.3838], ["Ga", 0.8333, 0.6667, 0.3838], ["Ga", 0.8333, 0.1667, 0.3838], ["N", 0.1667, 0.6667, 0.3699], ["N", 0.3333, 1.0, 0.3699], ["N", 0.1667, 0.1667, 0.3699], ["N", 0.3333, 0.5, 0.3699], ["N", 0.5, 0.8333, 0.3699], ["N", 0.5, 0.3333, 0.3699], ["N", 0.6667, 0.6667, 0.3699], ["N", 0.8333, 1.0, 0.3699], ["N", 0.6667, 0.1667, 0.3699], ["N", 0.8333, 0.5, 0.3699], ["N", 0.0, 0.8333, 0.3699], ["N", 1.0, 0.3333, 0.3699], ["H", 0.3333, 1.0, 0.3478], ["H", 0.1667, 0.1667, 0.3478], ["H", 0.3333, 0.5, 0.3478], ["H", 0.5, 0.8333, 0.3478], ["H", 0.6667, 0.6667, 0.3478], ["H", 0.6667, 0.1667, 0.3478], ["H", 0.8333, 0.5, 0.3478], ["H", 0.0, 0.8333, 0.3478], ["H", 1.0, 0.3333, 0.3478], ["Ga", 0.0048, 0.5006, 0.9982], ["Ga", 0.1664, 0.8287, 0.9997], ["Ga", 0.0088, 0.0, 0.9987], ["Ga", 0.1688, 0.3315, 0.0019], ["Ga", 0.341, 0.6676, 0.9998], ["Ga", 0.3394, 0.167, 0.0001], ["Ga", 0.4991, 0.4987, 0.0038], ["Ga", 0.6719, 0.8364, 0.0011], ["Ga", 0.5049, 0.0042, 0.9982], ["Ga", 0.6713, 0.3368, 0.0], ["Ga", 0.8337, 0.6663, 0.0027], ["Ga", 0.8381, 0.1711, 0.9978], ["N", 0.1716, 0.6646, 0.0131], ["N", 0.3355, 0.9975, 0.0132], ["N", 0.171, 0.1649, 0.0143], ["N", 0.3333, 0.5007, 0.0151], ["N", 0.504, 0.8372, 0.0135], ["N", 0.5035, 0.3333, 0.0151], ["N", 0.6654, 0.6681, 0.0154], ["N", 0.8417, 0.0045, 0.0121], ["N", 0.6717, 0.1693, 0.0135], ["N", 0.84, 0.5004, 0.0141], ["N", 0.0031, 0.8334, 0.0148], ["N", 0.0024, 0.3342, 0.0132], ["Ga", 0.167, 0.6661, 0.0559], ["Ga", 0.3338, 0.9995, 0.0559], ["Ga", 0.1671, 0.1657, 0.0565], ["Ga", 0.3329, 0.5005, 0.0572], ["Ga", 0.5001, 0.8343, 0.0561], ["Ga", 0.5004, 0.3325, 0.057], ["Ga", 0.6666, 0.6674, 0.0573], ["Ga", 0.8354, 0.0016, 0.0556], ["Ga", 0.6673, 0.1668, 0.0558], ["Ga", 0.8344, 0.4994, 0.0564], ["Ga", 0.001, 0.8341, 0.0567], ["Ga", 0.9995, 0.3335, 0.056], ["N", 0.0, 0.5, 0.0703], ["N", 0.1667, 0.8333, 0.0703], ["N", 0.0, 0.0, 0.0703], ["N", 0.1667, 0.3333, 0.0703], ["N", 0.3333, 0.6667, 0.0703], ["N", 0.3333, 0.1667, 0.0703], ["N", 0.5, 0.5, 0.0703], ["N", 0.6667, 0.8333, 0.0703], ["N", 0.5, 0.0, 0.0703], ["N", 0.6667, 0.3333, 0.0703], ["N", 0.8333, 0.6667, 0.0703], ["N", 0.8333, 0.1667, 0.0703], ["Ga", 0.0, 0.5, 0.1128], ["Ga", 0.1667, 0.8333, 0.1128], ["Ga", 0.0, 0.0, 0.1128], ["Ga", 0.1667, 0.3333, 0.1128], ["Ga", 0.3333, 0.6667, 0.1128], ["Ga", 0.3333, 0.1667, 0.1128], ["Ga", 0.5, 0.5, 0.1128], ["Ga", 0.6667, 0.8333, 0.1128], ["Ga", 0.5, 0.0, 0.1128], ["Ga", 0.6667, 0.3333, 0.1128], ["Ga", 0.8333, 0.6667, 0.1128], ["Ga", 0.8333, 0.1667, 0.1128], ["N", 0.1667, 0.6667, 0.1267], ["N", 0.3333, 1.0, 0.1267], ["N", 0.1667, 0.1667, 0.1267], ["N", 0.3333, 0.5, 0.1267], ["N", 0.5, 0.8333, 0.1267], ["N", 0.5, 0.3333, 0.1267], ["N", 0.6667, 0.6667, 0.1267], ["N", 0.8333, 1.0, 0.1267], ["N", 0.6667, 0.1667, 0.1267], ["N", 0.8333, 0.5, 0.1267], ["N", 0.0, 0.8333, 0.1267], ["N", 1.0, 0.3333, 0.1267], ["Ga", 0.1667, 0.6667, 0.1693], ["Ga", 0.3333, 1.0, 0.1693], ["Ga", 0.1667, 0.1667, 0.1693], ["Ga", 0.3333, 0.5, 0.1693], ["Ga", 0.5, 0.8333, 0.1693], ["Ga", 0.5, 0.3333, 0.1693], ["Ga", 0.6667, 0.6667, 0.1693], ["Ga", 0.8333, 1.0, 0.1693], ["Ga", 0.6667, 0.1667, 0.1693], ["Ga", 0.8333, 0.5, 0.1693], ["Ga", 0.0, 0.8333, 0.1693], ["Ga", 1.0, 0.3333, 0.1693], ["N", 0.0, 0.5, 0.1832], ["N", 0.1667, 0.8333, 0.1832], ["N", 0.0, 0.0, 0.1832], ["N", 0.1667, 0.3333, 0.1832], ["N", 0.3333, 0.6667, 0.1832], ["N", 0.3333, 0.1667, 0.1832], ["N", 0.5, 0.5, 0.1832], ["N", 0.6667, 0.8333, 0.1832], ["N", 0.5, 0.0, 0.1832], ["N", 0.6667, 0.3333, 0.1832], ["N", 0.8333, 0.6667, 0.1832], ["N", 0.8333, 0.1667, 0.1832], ["Ga", 0.0, 0.5, 0.2257], ["Ga", 0.1667, 0.8333, 0.2257], ["Ga", 0.0, 0.0, 0.2257], ["Ga", 0.1667, 0.3333, 0.2257], ["Ga", 0.3333, 0.6667, 0.2257], ["Ga", 0.3333, 0.1667, 0.2257], ["Ga", 0.5, 0.5, 0.2257], ["Ga", 0.6667, 0.8333, 0.2257], ["Ga", 0.5, 0.0, 0.2257], ["Ga", 0.6667, 0.3333, 0.2257], ["Ga", 0.8333, 0.6667, 0.2257], ["Ga", 0.8333, 0.1667, 0.2257], ["N", 0.1667, 0.6667, 0.2396], ["N", 0.3333, 1.0, 0.2396], ["N", 0.1667, 0.1667, 0.2396], ["N", 0.3333, 0.5, 0.2396], ["N", 0.5, 0.8333, 0.2396], ["N", 0.5, 0.3333, 0.2396], ["N", 0.6667, 0.6667, 0.2396], ["N", 0.8333, 1.0, 0.2396], ["N", 0.6667, 0.1667, 0.2396], ["N", 0.8333, 0.5, 0.2396], ["N", 0.0, 0.8333, 0.2396], ["N", 1.0, 0.3333, 0.2396], ["H", 0.3333, 1.0, 0.2617], ["H", 0.1667, 0.1667, 0.2617], ["H", 0.3333, 0.5, 0.2617], ["H", 0.5, 0.8333, 0.2617], ["H", 0.6667, 0.6667, 0.2617], ["H", 0.6667, 0.1667, 0.2617], ["H", 0.8333, 0.5, 0.2617], ["H", 0.0, 0.8333, 0.2617], ["H", 1.0, 0.3333, 0.2617], ["O", 0.3139, 0.651, 0.793], ["Ga", 0.3717, 0.1194, 0.8821], ["Ti", 0.3352, 0.9997, 0.6708], ["O", 0.674, 0.2138, 0.765], ["O", 0.2909, 0.3473, 0.9065], ["O", 0.102, 0.2445, 0.8548], ["O", 0.1407, 0.1537, 0.7401], ["Ti", 0.9631, 0.7971, 0.9437], ["O", 0.6264, 0.5232, 0.7003], ["N", 0.0258, 0.9699, 0.8553], ["O", 0.1732, 0.1701, 0.7969], ["O", 0.4882, 0.2769, 0.9066], ["O", 0.8848, 0.331, 0.8577], ["N", 0.6676, 0.025, 0.6986], ["N", 0.1316, 0.3569, 0.765], ["N", 0.639, 0.2093, 0.8286], ["Ti", 0.9359, 0.5842, 0.7389], ["Ti", 0.3287, 0.3289, 0.9441], ["O", 0.2529, 0.7083, 0.9051], ["Ga", 0.8161, 0.2508, 0.7357], ["O", 0.8357, 0.1961, 0.6487], ["Ga", 0.5378, 0.5858, 0.7268], ["Ti", 0.3347, 0.3453, 0.7822], ["O", 0.2094, 0.9433, 0.7386], ["O", 0.0368, 0.9796, 0.9587], ["N", 0.8117, 0.6685, 0.9628], ["O", 0.4904, 0.0282, 0.6494], ["Ga", 0.8363, 0.5023, 0.67], ["O", 0.8711, 0.12, 0.7444], ["Ga", 0.6616, 0.5188, 0.945], ["O", 0.0195, 0.1948, 0.6932], ["O", 0.7966, 0.6367, 0.6507], ["N", 0.3142, 0.825, 0.6945], ["O", 0.4306, 0.1238, 0.6995], ["Ti", 0.4139, 0.8453, 0.8881], ["Ga", 0.5493, 0.3177, 0.833], ["O", 0.0125, 0.0315, 0.6461], ["O", 0.5425, 0.6951, 0.8138], ["Ti", 0.2047, 0.3372, 0.7222], ["O", 0.3755, 0.4534, 0.7466], ["O", 0.8728, 0.8843, 0.7048], ["N", 0.4914, 0.6694, 0.6947], ["Ti", 0.7871, 0.7128, 0.7725], ["N", 0.4525, 0.7829, 0.8539], ["O", 0.3869, 0.5094, 0.8656], ["N", 0.5931, 0.5804, 0.913], ["Ga", 0.6809, 0.1669, 0.868], ["N", 0.4859, 0.504, 0.6503], ["N", 0.9191, 0.7652, 0.9047], ["Ti", 0.1463, 0.6891, 0.673], ["O", 0.1811, 0.4672, 0.6983], ["O", 0.041, 0.3678, 0.907], ["O", 0.4831, 0.4883, 0.9631], ["N", 0.5573, 0.8525, 0.9115], ["Ga", 0.68, 0.1691, 0.6725], ["O", 0.3154, 0.1553, 0.6482], ["Ga", 0.276, 0.8196, 0.7358], ["O", 0.8381, 0.1849, 0.957], ["O", 0.5209, 0.3722, 0.797], ["Ti", 0.3631, 0.6079, 0.8312], ["O", 0.8026, 0.6424, 0.8064], ["Ti", 0.5483, 0.2066, 0.9378], ["Ti", 0.818, 0.5866, 0.8851], ["Ga", 0.5034, 0.8492, 0.7026], ["O", 0.7514, 0.0514, 0.8542], ["O", 0.1315, 0.6632, 0.752], ["O", 0.3287, 0.4352, 0.8117], ["Ti", 0.0259, 0.1745, 0.7715], ["Ti", 0.9041, 0.3538, 0.928], ["O", 0.3537, 0.6687, 0.9584], ["Ti", 0.8974, 0.8119, 0.8266], ["O", 0.6406, 0.4609, 0.8621], ["O", 0.1763, 0.531, 0.8535], ["N", 0.6656, 0.3558, 0.9588], ["N", 0.3223, 0.3097, 0.6962], ["Ga", 0.9951, 0.3358, 0.671], ["O", 0.4454, 0.8314, 0.7455], ["Ga", 0.6073, 0.3428, 0.7653], ["Ti", 0.6353, 0.8562, 0.8386], ["Ti", 0.0734, 0.8525, 0.878], ["O", 0.1758, 0.8318, 0.648], ["O", 0.168, 0.3357, 0.6486], ["N", 0.9843, 0.6604, 0.6991], ["Ti", 0.1493, 0.1547, 0.6676], ["O", 0.8349, 0.3163, 0.6979], ["O", 0.8756, 0.8885, 0.7935], ["Ga", 0.1269, 0.5221, 0.7757], ["O", 0.8485, 0.4729, 0.909], ["Ga", 0.23, 0.9963, 0.9424], ["O", 0.2956, 0.6404, 0.6493], ["O", 0.426, 0.2403, 0.7513], ["Ga", 0.5021, 0.3603, 0.6753], ["N", 0.5292, 0.0361, 0.9566], ["O", 0.7433, 0.5138, 0.7526], ["O", 0.6637, 0.8531, 0.9605], ["Ga", 0.1892, 0.4012, 0.8803], ["O", 0.0172, 0.5139, 0.8068], ["N", 0.15, 0.8093, 0.9579], ["Ti", 0.5085, 0.7683, 0.7777], ["O", 0.713, 0.1873, 0.9109], ["N", 0.6546, 0.3321, 0.6581], ["Ga", 0.8416, 0.0349, 0.7055], ["Ga", 0.1927, 0.6727, 0.9427], ["O", 0.4885, 0.0414, 0.8788], ["O", 0.6736, 0.8123, 0.6481], ["Ti", 0.005, 0.5139, 0.8444], ["Ti", 0.3349, 0.5267, 0.6713], ["O", 0.0284, 0.503, 0.957], ["Ti", 0.6666, 0.0201, 0.938], ["O", 0.1878, 0.319, 0.9625], ["N", 0.9622, 0.6558, 0.8583], ["N", 0.0008, 0.503, 0.6533], ["Ti", 0.532, 0.7127, 0.9361], ["O", 0.9352, 0.4246, 0.7508], ["O", 0.9453, 0.7614, 0.7492], ["N", 0.2262, 0.9737, 0.9023], ["O", 0.7486, 0.7946, 0.8505], ["N", 0.3559, 0.1728, 0.958], ["Ti", 0.4893, 0.4463, 0.8852], ["Ti", 0.6448, 0.6627, 0.6681], ["Ti", 0.183, 0.1356, 0.8365], ["Ti", 0.2962, 0.1285, 0.7253], ["N", 0.1061, 0.9285, 0.8359], ["O", 0.6118, 0.9422, 0.7998], ["O", 0.1603, 0.0124, 0.6908], ["N", 0.6215, 0.7123, 0.7578], ["Ti", 0.0151, 0.8525, 0.7127], ["Ga", 0.9273, 0.198, 0.8433], ["O", 0.894, 0.1814, 0.8032], ["Ti", 0.7009, 0.1386, 0.7998], ["N", 0.367, 0.2213, 0.8505]]}, "definitions": "The barrier for holes is the channel's valence edge less the insulator's, and that for electrons is the insulator's conduction edge less the channel's. By our own rule, the glass's valence edge passes over one filled level for every 20 anions, which in oxides usually puts it 0.2 to 0.7 eV under the highest, and with nitrogen can put it further. Its conduction edge passes over up to as many empty levels that are spread over fewer than ten atoms.", "run_times": ["r²SCAN and HSE06 on the channel's crystal (4 atoms): 11 s on 16 vCPUs (Intel Xeon).", "melt, quench and vibrations of the glass with PET-MAD, 6 runs (115 atoms): 1,394 to 2,117 s each on 4 vCPUs (AMD EPYC, Intel Xeon).", "r²SCAN relaxation of the glass in the DFT code, 6 runs (115 atoms): 445 to 1,252 s each on 16 vCPUs (AMD EPYC, Intel Xeon).", "levels of the glass in the DFT code, once with HSE06 and twice with dielectric-dependent PBE0, 6 runs (115 atoms): 505 to 1,079 s each on 16 vCPUs (AMD EPYC, Intel Xeon).", "melt and quench of the insulator on the channel with PET-MAD, 10 runs (299 atoms): 1,449 to 1,948 s each on 16 vCPUs (AMD EPYC).", "r²SCAN relaxation of the stack in the DFT code, 10 runs (389 atoms): 359 to 1,301 s each on 16 vCPUs (AMD EPYC, Intel Xeon)."]}